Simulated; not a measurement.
{"formula": "Cs2Mn3Se4", "space_group": "Ibam", "property": "altermagnetism and spin splitting", "method": {"name": "r²SCAN+rVV10", "program": "dft", "known_error": "Its classing of a given order agreed with a second analysis for all 137 antiferromagnets in our tests, so it is as sure as the calculated order and structure."}, "notes": ["The remaining notes are on the crystal's structure and ground state.", "Without a U, the gap in r²SCAN+rVV10 of a compound with moments on an open d shell can be several times too narrow.", "r²SCAN+rVV10 can choose the wrong magnetic order, or give one to a crystal that really has none."], "values": {"is_altermagnet": false, "largest_spin_moment_within_a_sphere_μB": 4.22, "best_other_order_less_best_altermagnet_meV_per_magnetic_atom": -123}, "structure": {"cell": {"a": 6.028, "b": 11.869, "c": 14.532}, "sites": [["Cs", "8j", 0.2339, 0.3793, 0], ["Mn", "4a", 0, 0, 0.25], ["Mn", "8g", 0, 0.2599, 0.25], ["Se", "16k", 0.2301, 0.1312, 0.1508]], "relaxed_in": "r²SCAN+rVV10", "starting_structure": "a calculated one from the Materials Project"}, "ground_state": {"method": "r²SCAN+rVV10", "program": "dft", "energy_above_hull_meV_per_atom": 0, "magnetic_order": "antiferromagnetic"}, "notes_on_the_results": {"notes": ["In the calculated order, spins are opposed in all of the Mn2–Mn2 pairs at 3.02 Å and in all of the Mn1–Mn2 pairs at 3.09 Å. An element's sites are numbered as they come in the structure. The real crystal's pattern can be another.", "It isn't an altermagnet, since an inversion takes one spin's atoms to the other's, which makes the two spins' bands the same at every k-point. Of the orders that were searched, the best altermagnet lies 123 meV per Mn higher. That compares the best order of each sort on the structure and k-points of the search's rougher runs, and so leaves out what each gains by relaxing."]}}